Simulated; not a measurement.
{"formula": "MgCd3O4", "space_group": "P-43m", "property": "point defect", "of": {"defect": "F on O's site"}, "method": {"name": "r²SCAN supercell at one k-point, searched from several starting structures in PBEsol, corrected for its size, and set against HSE06's band edges", "program": "VASP 6.6.1, with our DFT code for the band edges and the permittivity, and pydefect 0.10.1 for the correction"}, "notes": ["Charges from +1 to −1 were calculated, in a supercell of 64 atoms whose images lie 9.9 Å apart. There, at one mean-value k-point, away from Γ, VASP relaxed ten defect structures with PBEsol, and then, with r²SCAN, the best at each charge that the defect held. A relaxation stops, often at its first step in the second functional, once it is predicted to gain under 4 meV more in the first or 8 meV in the second, and that gain is counted. One that runs out of steps may have up to 50 meV left. The size correction (after Kumagai and Oba) uses a static permittivity of 9.4.", "Only the nearest neighbours are listed, so longer bonds may be left out.", "The remaining notes are on the crystal's structure and ground state.", "The gap of an oxide of Zn, Cd, In or tetravalent Sn in r²SCAN is often half the real one."], "caution": "Some of these results are doubtful; see the notes after them.", "structure": {"cell": {"a": 4.938}, "sites": [["Mg", "1a", 0, 0, 0], ["Cd", "3c", 0, 0.5, 0.5], ["O", "4e", 0.2315, 0.2315, 0.2315]], "relaxed_in": "r²SCAN", "starting_structure": "a calculated one from the Alexandria database"}, "values": {"host_band_gap_eV": 1.83, "stable_charges": [1, 0], "transition_levels": [{"charges": "+1/0", "above_valence_band_eV": 1.8, "below_conduction_band_eV": 0.03, "kind": "shallow donor"}], "formation_energy_with_fermi_level_at_valence_band_top_eV": {"+1": -1.85, "0": -0.05}, "formation_energy_with_fermi_level_in_mid_gap_eV": -0.94, "growth_for_these_energies": {"favours_the_defect": "most", "chemical_potentials_from_elements_at_0_K_eV": {"F": -4.04, "O": -2.51}, "in_equilibrium_with": ["the phases into which the crystal would decompose, in its place", "elemental Cd", "solid CdO from the Materials Project", "solid MgO from the Materials Project", "solid MgF₂ from the Materials Project"]}}, "ground_state": {"method": "r²SCAN", "program": "our DFT code", "energy_above_hull_meV_per_atom": 110, "magnetic_order": "none"}, "notes_on_the_results": {"notes": ["Aligned by the mean electrostatic potential, HSE06's valence-band top lies 0.70 eV below r²SCAN's, and its conduction-band bottom 0.27 eV above r²SCAN's, whose gap is 0.85 eV with the supercell's settings. Unless it is said below, a deep level stays put while those edges move, so its depth changes by that edge's shift.", "The level (+1/0) is shallow: no deeper state of its electron was found by a search that began in PBEsol, and a hydrogen-like model with a calculated band mass of 0.19 free-electron masses binds it by roughly 0.029 eV.", "At a charge of +1, it has 1 Mg at 1.99 Å and 3 Cd at 2.43 Å, where O had 1 Mg at 1.98 Å and 3 Cd at 2.20 Å.", "These energies put the crystal 110 meV per atom above its competing phases of other formulas, so it is taken as level with them, which narrows the chemical potentials' range or fixes them.", "At a charge of −1 the extra electrons spread widely from each of the search's usual starting structures that settled in PBEsol, whose conduction band lies too low. So four distorted starting structures were relaxed again at a k-point where that band lies 1.30 eV higher. None gave a settled structure with those electrons localised in the gap. A DX centre isn't ruled out.", "F₂ and O₂ are taken as no richer than at 1000 K and 1 bar, and all else is at 0 K. No growth is in equilibrium with so unstable a crystal. Its own atoms' chemical potentials are on average 0.11 eV higher than those that are used, and one element's may be many times that, which would shift the formation energies, but not the levels. When neutral it costs about nothing, so it mixes freely with the host.", "The remaining notes are on the crystal's structure and ground state.", "Another structure of this formula, one built by analogy with a form of CaCd₃O₄, in space group Cmmm, lies 49 meV per atom below the crystal."], "on_the_method": {"known_error": "Twenty donors' levels were 0.15 eV from measured ones on average, but the seven deeper than 0.1 eV were 0.4 off and the worst 1.4; formation energies were 0.5 eV off for Schottky and Frenkel pairs, nearly all in halides, and a like calculation of neutral oxygen vacancies was 0.8 eV off."}}, "run_times": {"this_property": ["Our DFT code, r²SCAN single point (8 atoms, 5×5×5 k-mesh): 4 s on 4 vCPUs (AMD EPYC 9R45).", "Our DFT code, HSE06 single point (8 atoms, 128 k-points): 15 s on 16 vCPUs (AMD EPYC).", "Our DFT code, HSE06 single point with band energies (8 atoms, 128 k-points, bands at 1 k-point): 24 s on 16 vCPUs (AMD EPYC).", "Our DFT code, r²SCAN single point with band energies (8 atoms, 256 k-points, bands at 4 k-points): 8 s on 4 vCPUs (AMD EPYC).", "Our DFT code, r²SCAN DFPT Γ-point phonons, permittivity and Born charges with their ground state (8 atoms, 256 k-points, further k-points of its own for the field's response): 47 s on 16 vCPUs (AMD EPYC).", "pydefect, finite-size charge corrections, 9 runs: 2 s each on 4 vCPUs, summing to 18 s.", "Its runs, timed or not, include those on the perfect crystal, and any on an element, but not those behind its hull of competing phases."]}}